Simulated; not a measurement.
{"formula": "BaSr4Au2O8", "space_group": "I4/mmm", "property": "lattice thermal conductivity", "of": {"temperature_K": 600}, "method": {"name": "the phonons' Boltzmann equation with three-phonon, four-phonon and isotope scattering, and wave-like tunnelling between branches, on forces from r²SCAN", "program": "The DFT code, phono3py 4.13 and FourPhonon 1.3, with our own scripts for the force constants", "known_error": "In our test of r²SCAN near 300 K on 7 crystals with such strongly damped phonons, it was typically a factor of 1.4 from the measured value, and mostly too low."}, "notes": ["Ba and Sr are ordered here on sites with like surroundings, over which a real sample may mix them at random. The conductivity is the ordered model's. Scattering by disorder is left out, so the disordered alloy's may be several times lower, above all where it mixes unlike masses.", "The conductivity is a mean over directions, for the perfect lattice as it is at 0 K, whether or not that survives to this temperature.", "The force constants were fitted to the forces in 70 randomly displaced supercells, with Born charges found by perturbation theory with r²SCAN.", "The strongest bonds set the cubic forces' share, which says little of a loosely held atom.", "The carriers' medians are weighted by the heat that each mode carries, and that of the free path needn't be the product of the other two. These medians follow whichever modes still carry the heat, so more scattering can raise them.", "Branches are counted from the lowest at each wavevector.", "The phonons' mesh has 686 wavevectors, and a listed mode's share of the heat is that of all its equivalent wavevectors together. The modes nearest Γ also stand for the longer waves that the mesh misses, so their shares, and those of the lowest frequencies, depend on the mesh. The four-phonon rates are sampled at random, so the lifetime and share of a mode that is scattered mostly that way can be far off.", "Tunnelling between branches is in the conductivity, and is left out of the shares of the heat and of the medians.", "Wavevectors q are in the reciprocal axes of the conventional cell.", "The values leave out spin–orbit coupling.", "The remaining notes are on the crystal's structure and ground state.", "In our tests on compounds of Rh, Ir, Pd, Pt or Au with oxygen or a halogen, the gap in r²SCAN was typically 30 to 50% narrower than HSE06's, which may itself be too wide."], "caution": "Some of these results are doubtful; see the notes after them.", "values": {"conductivity_W_per_m_K": 2.2, "conductivity_by_axis_W_per_m_K": {"a": 2.0, "b": 2.0, "c": 2.4}, "isotopically_pure_conductivity_W_per_m_K": 2.2, "conductivity_in_100_nm_grains_W_per_m_K": 1.9, "conductivity_by_axis_within_one_100_nm_grain_W_per_m_K": {"a": 1.7, "b": 1.7, "c": 2.1}, "frequency_below_which_heat_is_carried_in_100_nm_grains_cm-1": {"50%": 62, "90%": 287}, "percent_of_heat_by_the_lowest_three_branches_in_100_nm_grains": 53, "lattice_thermal_diffusivity_mm2_per_s": 0.85, "isochoric_heat_capacity_MJ_per_m3_K": 2.54, "heat_carriers": {"median_free_path_nm": 8.5, "median_speed_km_per_s": 2.7, "median_lifetime_ps": 3.3, "percent_of_heat_capacity_that_carries_half_the_heat": 1.1}, "frequency_below_which_heat_is_carried_cm-1": {"50%": 49, "90%": 241}, "percent_of_heat_by_frequency_cm-1": {"0 to 50": 50, "50 to 100": 23, "100 to 150": 10, "150 to 200": 5, "200 to 250": 2, "250 to 300": 2, "300 to 350": 2, "350 to 400": 2, "over 400": 4}, "percent_of_heat_by_branch": {"1": 16, "2": 28, "3": 17, "4": 6, "5": 2, "6": 1, "7 to 45": 30}, "modes_that_carry_the_most_heat": [{"branch": 2, "at": "q = (1/7, 1/7, 1/7)", "equivalent_wavevectors": 8, "frequency_cm-1": 35, "speed_km_per_s": 3.3, "lifetime_ps": 20, "percent_of_heat": 3.8}, {"branch": 2, "at": "q = (1/7, 0, 1/7)", "equivalent_wavevectors": 8, "frequency_cm-1": 27, "speed_km_per_s": 3.2, "lifetime_ps": 18, "percent_of_heat": 3.8}, {"branch": 3, "at": "q = (1/7, 0, 0)", "equivalent_wavevectors": 4, "frequency_cm-1": 27, "speed_km_per_s": 4.6, "lifetime_ps": 18, "percent_of_heat": 3.7}, {"branch": 2, "at": "q = (1/7, 0, 0)", "equivalent_wavevectors": 4, "frequency_cm-1": 18, "speed_km_per_s": 3.2, "lifetime_ps": 33, "percent_of_heat": 3.4}, {"branch": 3, "at": "q = (1/7, 0, 1/7)", "equivalent_wavevectors": 8, "frequency_cm-1": 39, "speed_km_per_s": 4.2, "lifetime_ps": 9.2, "percent_of_heat": 3.3}, {"branch": 3, "at": "q = (1/7, 1/7, 0)", "equivalent_wavevectors": 4, "frequency_cm-1": 43, "speed_km_per_s": 5.2, "lifetime_ps": 13, "percent_of_heat": 3.1}, {"branch": 3, "at": "q = (0, 0, 1/7)", "equivalent_wavevectors": 2, "frequency_cm-1": 35, "speed_km_per_s": 4.6, "lifetime_ps": 21, "percent_of_heat": 3.0}, {"branch": 2, "at": "q = (2/7, 1/7, 1/7)", "equivalent_wavevectors": 16, "frequency_cm-1": 40, "speed_km_per_s": 3.4, "lifetime_ps": 7.5, "percent_of_heat": 2.5}], "heat_capacity_weighted_anharmonic_linewidth_percent_of_frequency": 6.2, "cubic_forces_at_classical_thermal_displacements_percent_of_harmonic": 24, "four_phonon_percent_of_heat_carrying_phonons_scattering": 19, "tunnelling_percent_of_conductivity": 21}, "structure": {"cell": {"a": 8.434, "c": 6.584}, "sites": [["Ba", "2a", 0, 0, 0], ["Sr", "8h", 0.2784, 0.2784, 0], ["Au", "4d", 0, 0.5, 0.25], ["O", "16n", 0, 0.2603, 0.2432]], "relaxed_in": "r²SCAN", "starting_structure": "a calculated one, made by putting other elements into a structure from the Materials Project or the Crystallography Open Database and relaxing it with the learned potential PET-OMat"}, "ground_state": {"method": "r²SCAN", "program": "dft", "energy_above_hull_meV_per_atom": 0, "magnetic_order": "none"}, "notes_on_the_results": {"notes": ["The conductivity would be 21% higher without four-phonon scattering, and unchanged in the relaxation-time approximation.", "Our own correction for the longest sound waves, which phono3py's mesh samples poorly, gives 9% of the conductivity.", "The grains' walls are taken to scatter every phonon. The conductivity in grains includes 0.47 W/(m K) of tunnelling, which was calculated again with the walls' scattering added to the modes' widths. The values by axis within one grain include tunnelling.", "Tunnelling isn't calculated again for the mean values without four-phonon scattering and with one isotope of each element, but is held at 0.46 W/(m K).", "By the fitted force constants, the lowest optical mode at Γ is 45 cm⁻¹, moving the atoms mostly perpendicular to c, with 82% of its kinetic energy on Sr and 18% on O; and the lowest mode of the waves that double the cell, at q = (1/2, 1/2, 0), is 33 cm⁻¹, moving the atoms mostly perpendicular to c, with 45% of its kinetic energy on Au, 40% on Sr and 15% on O. Under 40 cm⁻¹ the fit can be off by tens of cm⁻¹, and can hide a weak instability. A mode can be low because its atoms are heavy, so these shares needn't show which atom is held most loosely.", "At 600 K its phonons are strongly damped. Heat then also shifts their frequencies, which is left out, and can change the value by a third or more.", "A separate calculation of its harmonic spectrum, by frozen waves, found no imaginary mode at its own wavevectors."]}, "run_times": {"this_property": ["Drawing of randomly displaced supercells: 2 s on 4 vCPUs (AMD EPYC).", "r²SCAN single point, 70 runs: from 10 s (45 atoms, 9 k-points) to 44 s (75 atoms, 18 k-points) on 16 vCPUs, summing to 20 min.", "r²SCAN single point, 4 runs (45 atoms, 2×2×2 k-mesh): 23 to 28 s each on 4 vCPUs (AMD EPYC), summing to 1.8 min.", "r²SCAN DFPT permittivity and Born charges with their ground state (15 atoms, 4×4×4 k-mesh, further k-points of its own for the field's response): 28 s on 16 vCPUs (AMD EPYC).", "phono3py and FourPhonon, phonon Boltzmann transport with three-phonon scattering and randomly sampled four-phonon processes, after a fit of force constants to given forces (15 atoms, 686 three-phonon q-points): 4.9 min on 16 vCPUs (Intel Xeon).", "Together these used 7.0 vCPU-hours."]}}